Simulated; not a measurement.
{"formula": "Rb6SnCl8", "space_group": "R-3", "property": "Bader charges", "method": {"name": "r²SCAN+rVV10, with Bader's analysis of the density", "program": "our DFT code", "known_error": "In our tests on over 100 crystals, our DFT code's and VASP's mean charges of an element differed by 0.01 e in the median, and by about 0.3 e at most, in perchlorates, where our DFT code's match a calculation with all the electrons."}, "notes": ["Sites are numbered by element in the order of the structure's list, and are given only where an element's atoms differ by 0.05 e or more.", "A Bader charge is not an oxidation state: in a salt it's usually smaller, and in an alloy it also counts how the atoms share the space.", "Our own script averages the atoms' charges, and gives any maximum of the density on a bond between two like atoms of a non-metal or metalloid to those atoms.", "The values leave out spin–orbit coupling.", "The remaining notes are on the crystal's structure and ground state.", "The gap of a halide in r²SCAN+rVV10 is typically 25 to 35% too narrow, by our tests.", "With spin–orbit coupling a gap in r²SCAN+rVV10 is usually too narrow, so it needn't be nearer the real one than the gap without."], "structure": {"cell": {"a": 9.484, "c": 19.081}, "sites": [["Rb", "18f", 0.0161, 0.4047, 0.9197], ["Sn", "3a", 0, 0, 0], ["Cl", "6c", 0, 0, 0.3421], ["Cl", "18f", 0.0085, 0.2518, 0.0846]], "relaxed_in": "r²SCAN+rVV10", "starting_structure": "a calculated one from the Alexandria database"}, "values": {"mean_charges_e": {"Rb": 0.86, "Sn": 1.31, "Cl": -0.81}, "charges_of_unlike_sites_e": {"Cl1": -0.85, "Cl2": -0.79}, "mean_basin_volumes_Å3": {"Rb": 27.3, "Sn": 21.9, "Cl": 35.4}}, "ground_state": {"method": "r²SCAN+rVV10", "program": "our DFT code", "energy_above_hull_meV_per_atom": 35, "magnetic_order": "none"}, "notes_on_the_results": {"notes": ["The basins leave out 5% of the cell, where the density is under 0.001 electrons per bohr³."]}, "run_times": {"this_property": ["Our DFT code, r²SCAN+rVV10 single point with Bader charges (15 atoms, 80 k-points): 8 s on 16 vCPUs (Intel Xeon)."]}}